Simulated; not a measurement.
{"formula": "Sb2SeS2", "space_group": "C2/m", "property": "electronic permittivity and Born charges", "method": {"name": "HSE06 perturbation theory, with the ions held, on the structure from r²SCAN+rVV10", "program": "dft", "known_error": "In our tests of HSE06 on 19 crystals without moments, the electronic permittivity was typically 2% from the measured one, and at worst 35% too low."}, "notes": ["The indices and the reflectance, at normal incidence, hold well below the gap and above the vibrations, and the polarisability is by Clausius and Mossotti's relation. A single permittivity is a mean over directions, and the single index and the reflectance follow from the mean electronic permittivity. The principal indices are listed lowest first, and the birefringence is their spread.", "Tensors have x along a and y in the plane of a and b, and a Born tensor is that of the atom at its site's listed position, with a row for each direction of the field. An element's sites are numbered in the structure's order.", "The structure's stability wasn't tested in HSE06.", "The values leave out spin–orbit coupling.", "The remaining notes are on the crystal's structure and ground state.", "Without spin–orbit coupling, a narrow gap in r²SCAN+rVV10 of a compound of Sb, Te, Hg or Tl can be too wide as well as too narrow."], "caution": "Some of these results are doubtful; see the notes after them.", "values": {"electronic_permittivity": 10.0, "refractive_index": 3.17, "principal_refractive_indices": [2.493, 3.219, 3.672], "birefringence": 1.179, "reflectance_below_the_gap": 0.27, "electronic_polarisability_Å3_per_formula_unit": 23.8, "electronic_permittivity_tensor": [[9.72, 0, 1.5], [0, 13.5, 0], [1.5, 0, 6.86]], "born_charges_e": [{"site": "Sb1", "mean": 3.42, "tensor": [[3.88, 0, 0.24], [0, 5.23, 0], [0.66, 0, 1.15]]}, {"site": "Sb2", "mean": 4.18, "tensor": [[3.44, 0, 1.33], [0, 6.77, 0], [0.96, 0, 2.34]]}, {"site": "Se", "mean": -2.51, "tensor": [[-2.35, 0, -1.15], [0, -3.31, 0], [-0.54, 0, -1.87]]}, {"site": "S1", "mean": -2.59, "tensor": [[-3.11, 0, 0.04], [0, -3.87, 0], [-0.87, 0, -0.78]]}, {"site": "S2", "mean": -2.51, "tensor": [[-1.86, 0, -0.46], [0, -4.82, 0], [-0.21, 0, -0.84]]}]}, "structure": {"cell": {"a": 14.634, "b": 3.837, "c": 9.518, "beta": 96.96}, "sites": [["Sb", "4i", 0.0069, 0, 0.2867], ["Sb", "4i", 0.2497, 0, 0.6925], ["Se", "4i", 0.358, 0, 0.4966], ["S", "4i", 0.1495, 0, 0.1654], ["S", "4i", 0.4315, 0, 0.1451]], "relaxed_in": "r²SCAN+rVV10", "starting_structure": "a calculated one from the Alexandria database"}, "ground_state": {"method": "r²SCAN+rVV10", "program": "dft", "energy_above_hull_meV_per_atom": 57, "magnetic_order": "none"}, "notes_on_the_results": {"notes": ["Where the gap without exact exchange is narrow or closed, as it is here, HSE06's electronic permittivity can be far off.", "The remaining notes are on the crystal's structure and ground state.", "The crystal's relaxation began in space group P-1 with 10 atoms in the primitive cell, and ended within 0.03 Å of the higher symmetry of space group C2/m.", "Started from a learned potential's guess instead, DFT relaxes the crystal into another form, with space group C2/m and 25.88 Å³ per atom, which is 13 meV per atom lower, and which the energy above the hull doesn't count."]}, "run_times": {"this_property": ["HSE06 single point (10 atoms, 36 k-points): 23 s on 16 vCPUs (AMD EPYC).", "HSE06 DFPT permittivity and Born charges with their ground state (10 atoms, 36 k-points, further k-points of its own for the field's response): 7.9 min on 32 vCPUs (AMD EPYC).", "Together these used 4.3 vCPU-hours."]}}